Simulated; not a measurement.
{"formula": "RbZn4(BO3)3", "space_group": "P2/c", "property": "point defect", "of": {"defect": "Si on B's site", "site": ["B", "4g", 0.1897, 0.1531, 0.9535]}, "method": {"name": "r²SCAN supercell at one k-point, searched from several starting structures in PBEsol, corrected for its size, and set against HSE06's band edges", "program": "VASP 6.6.1, with our DFT code for the band edges and the permittivity, and pydefect 0.10.1 for the correction"}, "notes": ["Charges from +1 to −1 were calculated, in a supercell of 68 atoms whose images lie 8.5 Å apart. There, at one mean-value k-point, away from Γ, VASP relaxed twelve defect structures with PBEsol, and then, with r²SCAN, the best at each charge that the defect held. A relaxation stops, often at its first step in the second functional, once it is predicted to gain under 4 meV more in the first or 8 meV in the second, and that gain is counted. One that runs out of steps may have up to 50 meV left. The size correction (after Kumagai and Oba) uses a static permittivity of 6.7 to 8.2 by axis. Of two sites it is on the one that is lowest at a charge of +1, by 1.46 eV in PBEsol. Its other charges were started only there, and on another site its levels may differ.", "The remaining notes are on the crystal's structure and ground state.", "The gap in r²SCAN is typically 20 to 30% too narrow, by our tests."], "caution": "Some of these results are doubtful; see the notes after them.", "values": {"host_band_gap_eV": 4.76, "stable_charges": [1, -1], "further_charges_may_be_stable": true, "transition_levels": [{"charges": "+1/-1", "above_valence_band_eV": 3.46, "below_conduction_band_eV": 1.31}], "formation_energy_with_fermi_level_at_valence_band_top_eV": {"+1": -1.81, "-1": 5.1}, "formation_energy_with_fermi_level_in_mid_gap_eV": 0.57, "growth_for_these_energies": {"favours_the_defect": "most", "chemical_potentials_from_elements_at_0_K_eV": {"Si": -2.77, "B": -1.76}, "in_equilibrium_with": ["elemental Zn", "solid ZnO from the Materials Project", "solid Rb₂B₄O₇ from the Materials Project", "solid Zn₄B₆O₁₃ from the Materials Project", "solid Rb₄Si₃B₆O₁₇ (structure by analogy)"]}}, "structure": {"cell": {"a": 6.854, "b": 5, "c": 12.696, "beta": 92.46}, "sites": [["Rb", "2e", 0, 0.2289, 0.25], ["Zn", "4g", 0.209, 0.3348, 0.5609], ["Zn", "4g", 0.487, 0.1494, 0.1246], ["B", "2f", 0.5, 0.6538, 0.25], ["B", "4g", 0.1897, 0.1531, 0.9535], ["O", "2f", 0.5, 0.3773, 0.25], ["O", "4g", 0.0436, 0.2525, 0.8914], ["O", "4g", 0.2628, 0.1057, 0.4381], ["O", "4g", 0.2737, 0.2956, 0.0378], ["O", "4g", 0.4065, 0.2087, 0.669]], "relaxed_in": "r²SCAN", "starting_structure": "a measured one from the Crystallography Open Database"}, "ground_state": {"method": "r²SCAN", "program": "our DFT code", "energy_above_hull_meV_per_atom": 4, "magnetic_order": "none"}, "notes_on_the_results": {"notes": ["Aligned by the mean electrostatic potential, HSE06's valence-band top lies 0.91 eV below r²SCAN's, and its conduction-band bottom 0.41 eV above r²SCAN's, whose gap is 3.44 eV with the supercell's settings. Unless it is said below, a deep level stays put while those edges move, so its depth changes by that edge's shift.", "The level (+1/−1) takes more than one electron at once, but there the charge 0 lies 0.02 eV higher with its electron self-trapped (and its self-interaction taken out), so near that a negative U isn't shown.", "At a charge of +1, it has 4 O at 1.58 to 1.72 Å, where B had 3 O at 1.34 to 1.40 Å, and lies 0.5 Å off the site, and one O atom has moved 1.1 Å towards the defect's site. At a charge of −1, it has 3 O at 1.63 to 1.68 Å, where B had 3 O at 1.34 to 1.40 Å, and lies 0.4 Å off the site, and one O atom has moved 1.8 Å off its site.", "These energies put the crystal 4 meV per atom above its competing phases of other formulas, which is within the functional's error, so it is taken as level with them, which narrows the chemical potentials' range or fixes them.", "The following capture's numbers are only for information, and aren't settled, since one of its two states is never stable. At a charge of 0 the defect can capture a hole from the valence-band top, which frees 3.48 eV. The atoms then rearrange, by 12.6 amu^½ Å in mass-weighted distance, and give 2.42 eV to phonons, so the emission peaks at 1.05 eV. Of that relaxation, 0.39 eV is the correction for the cell's size, mostly for the ions' polarisation beyond it. The motion and its forces are only those within the cell. An atom moves by 1.5 Å or more, so that distance is too long if a like site lies nearer. By the forces that set off that motion, the phonons' mean energy is 40 meV, and so the Huang–Rhys factor is 61. That makes the band 0.73 eV wide at half its height in the cold, and 0.91 eV at 300 K. The two states' parabolas cross 0.11 eV up, which is the classical barrier to capture without light. Any error in HSE06's gap passes into these energies. This capture is at the level (+1/0), 3.48 eV above the valence-band top and 1.29 eV below the conduction-band bottom. That isn't among the levels above, since the state at a charge of 0 misses being stable by 0.02 eV where it comes nearest. In that state the electron traps itself. It is shared by two Zn, which close from 3.12 to 2.68 Å and hold 27% and 23% of its orbital. A bond breaks between one O and one Si, which part from 1.72 to 3.79 Å. A bond forms between one O and one Si, which close from 3.75 to 1.65 Å.", "With the Fermi level at the valence-band top, the formation energy is 1.67 eV at a charge of 0. By these runs that charge is never stable.", "O₂ is taken as no richer than at 1000 K and 1 bar, and all else is at 0 K. With the Fermi level less than 1.81 eV above the valence-band top its energy is below zero, so it would form until it had pushed the Fermi level back. The supercell's shape and volume were held, and the strain around this Si reaches its images, so the formation energies may be too high or too low.", "Only the nearest neighbours are listed, so longer bonds may be left out. HSE06 often makes so wide a gap too narrow, by a few tenths of an eV or, in the widest, by over 2 eV, so levels may lie further from one edge or both than is given, and one just inside the true gap may be missed. The edges' error also passes into the formation energies of charged states, and of those with a shallow or localised carrier."], "on_the_method": {"known_error": "Twenty donors' levels were 0.15 eV from measured ones on average, but the seven deeper than 0.1 eV were 0.4 off and the worst 1.4; formation energies were 0.5 eV off for Schottky and Frenkel pairs, nearly all in halides, and a like calculation of neutral oxygen vacancies was 0.8 eV off."}}, "run_times": {"this_property": ["Our DFT code, r²SCAN single point (34 atoms, 24 k-points): 45 s on 4 vCPUs (Intel Xeon).", "Our DFT code, HSE06 single point with band energies (34 atoms, 18 k-points, bands at 1 k-point): 2.6 min on 16 vCPUs (Intel Xeon).", "Our DFT code, r²SCAN single point with band energies (34 atoms, 50 k-points, bands at 4 k-points): 18 s on 16 vCPUs (Intel Xeon).", "Our DFT code, r²SCAN DFPT Γ-point phonons, permittivity and Born charges with their ground state (34 atoms, 24 k-points, further k-points of its own for the field's response): 3.3 min on 16 vCPUs (Intel Xeon).", "pydefect, finite-size charge corrections, 22 runs: 2 to 7 s each on 4 vCPUs (AMD EPYC), summing to 68 s.", "Its runs, timed or not, include those on the perfect crystal, and any on an element, but not those behind its hull of competing phases."]}}